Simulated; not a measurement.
{"formula": "Rh5Ir", "space_group": "Cmmm", "property": "electric field gradients and quadrupole couplings", "method": {"name": "r²SCAN", "program": "dft", "known_error": "These runs use's own PAW data, which differ from the ground state's."}, "notes": ["The gradients are for atoms at rest. Vzz is the tensor's principal value of largest size. A coupling is the size of eQVzz/h, for the isotope's tabulated quadrupole moment Q (Stone, IAEA, INDC(NDS)-0833, 2021). A site's number counts its element's sites in the structure's order.", "Spin–orbit coupling is left out, which can move the gradients at and beside Ir. In our tests it moved some heavy elements' by next to nothing, and Bi's in Bi₂Se₃ by over half."], "caution": "Some of these results are doubtful; see the notes after them.", "structure": {"cell": {"a": 3.807, "b": 11.42, "c": 3.808}, "sites": [["Rh", "2a", 0, 0, 0], ["Rh", "4i", 0, 0.3334, 0], ["Rh", "4j", 0, 0.1648, 0.5], ["Ir", "2c", 0.5, 0, 0.5]], "relaxed_in": "r²SCAN", "starting_structure": "a calculated one from the Alexandria database"}, "values": {"sites": {"Rh1": {"Vzz_1e21_V_per_m2": 0.43, "asymmetry": 0.21}, "Rh2": {"Vzz_1e21_V_per_m2": 0.26, "asymmetry": 0.1}, "Rh3": {"Vzz_1e21_V_per_m2": -0.16, "asymmetry": 0.7}, "Ir": {"Vzz_1e21_V_per_m2": 0.55, "asymmetry": 0.9, "Vzz_axis": "along c", "isotope": "191Ir", "quadrupole_coupling_size_MHz": 10.8, "highest_NQR_line_MHz": 6.11}}}, "ground_state": {"method": "r²SCAN", "program": "dft", "energy_above_hull_meV_per_atom": 4, "magnetic_order": "none"}, "notes_on_the_results": {"notes": ["At Ir, a coarser mesh of k-points changes the gradient by 14%.", "By Löwdin's projections in the DFT code, Ir's d orbitals hold 7.81 electrons, and dxy + dx²−y² − (dxz + dyz)/2 − dz² is −0.01, with z along the axis of Vzz. These counts move charge from anions to cations, so they compare only between sites with like neighbours, and to about 0.03 electron. A positive imbalance makes Vzz more positive, but uneven p orbitals, which aren't counted, often outweigh it.", "The gradient at Ir is less sure than the known error says.", "At Rh1, Rh2 and Rh3, a coarser mesh of k-points may change the gradient by up to a quarter, or by 0.04 × 10²¹ V/m² where it is small.", "Where the asymmetry is near 1, Vzz's sign and axis say little."]}, "run_times": {"this_property": ["r²SCAN single point with electric field gradients (6 atoms, 4,500 k-points): 96 s on 4 vCPUs (Intel Xeon).", "r²SCAN single point with electric field gradients on a coarser k-mesh as a check (6 atoms, 2,304 k-points): 42 s on 4 vCPUs (Intel Xeon).", "r²SCAN single point (6 atoms, 972 k-points): 28 s on 4 vCPUs (Intel Xeon).", "Together these used 11 vCPU-minutes."]}}